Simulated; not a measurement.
{"formula": "Ti2PdIn", "space_group": "P2_1/m", "property": "magnetic moments under pressure", "method": {"name": "r²SCAN, from cells of slightly less and more volume with the shape and atoms relaxed, at 0 K", "program": "dft", "known_error": "In our tests of r²SCAN on three strongly magnetic metals, the net moment's fall with pressure was within 12% of the measured one in two of them, but three times too small in YFe₂, and in 29 crystals whose d ln m/d ln V was 1 or more, another meta-GGA found no magnetic order in half, and typically differed by a factor of two in the rest."}, "notes": ["The remaining notes are on the crystal's structure and ground state.", "r²SCAN can give a metal moments that are too large, or that the real one lacks, and can choose the wrong order."], "caution": "The crystal's structure or ground state is in some doubt; see the notes after the results.", "structure": {"cell": {"a": 5.144, "b": 4.648, "c": 5.798, "beta": 91.16}, "sites": [["Ti", "2e", 0.1552, 0.25, 0.4939], ["Ti", "2e", 0.1585, 0.25, 0.9877], ["Pd", "2e", 0.6636, 0.25, 0.2483], ["In", "2e", 0.6513, 0.25, 0.748]], "relaxed_in": "r²SCAN", "starting_structure": "a calculated one from the Alexandria database"}, "values": {"log_moment_slope_with_log_volume": 0.56, "hydrostatic_bulk_modulus_GPa": 126}, "ground_state": {"method": "r²SCAN", "program": "dft", "energy_above_hull_meV_per_atom": 0, "magnetic_order": "antiferromagnetic", "kind_of_order_is_decided_in_this_method": false}, "notes_on_the_results": {"notes": ["With 2% less and more volume (steps of 0.02 in ln V), and the shape and atoms relaxed, in the same magnetic order, the pressure changes by +2.63 and −2.40 GPa, which is a bulk modulus of 126 GPa. Each 1% of volume changes a by 0.35%, b by 0.29% and c by 0.36%, and the angles too.", "The integral of the spin density's size, which is 0.69 μB per atom, changes by −1.11% when squeezed and by +1.13% when stretched, so d ln m/d ln V is 0.56.", "The remaining notes are on the crystal's structure and ground state.", "The magnetic order is undecided, since the lowest states are too close to rank with confidence."]}, "run_times": {"this_property": ["r²SCAN relaxation in a fixed cell, 7 runs (16 atoms, 336 k-points, spin-polarised): from 29 s (3 steps) to 2.1 min (4 steps) on 16 vCPUs, summing to 8.3 min."]}}